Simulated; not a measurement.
{"formula": "AgCo2S4", "space_group": "Fd-3m", "property": "pair of antisites", "of": {"defect": "Ag and Co on each other's sites", "charge": 0}, "method": {"name": "r²SCAN supercell, relaxed in a fixed cell", "program": "dft", "known_error": "It wasn't checked against measurement; in our tests larger cells changed it by up to 0.52 eV, and may change it by more where the two atoms aren't neighbours or leave their sites."}, "notes": ["Two nearby atoms of unlike elements, from among Ag and Co, were exchanged in a supercell of 56 atoms that repeats every 9.7 Å, and all atoms were relaxed in the fixed cell."], "values": {"energy_to_exchange_two_nearby_atoms_eV": 1.19}, "structure": {"origin_choice": 2, "cell": {"a": 9.707}, "sites": [["Ag", "8a", 0.125, 0.125, 0.125], ["Co", "16d", 0.5, 0.5, 0.5], ["S", "32e", 0.2684, 0.2684, 0.2684]], "relaxed_in": "r²SCAN", "starting_structure": "a calculated one, made by putting other elements into a structure from the Materials Project or the Crystallography Open Database and relaxing it with the learned potential PET-OMat"}, "ground_state": {"method": "r²SCAN", "program": "dft", "energy_above_hull_meV_per_atom": 29, "magnetic_order": "none"}, "notes_on_the_results": {"notes": ["The pair is Ag–Co (4.02 Å), whose exchange takes 1.19 eV.", "The mean distance to the atoms that were nearest to each site goes from 2.41 to 2.24 Å with Co on Ag's site (4 S) and from 2.26 to 2.49 Å with Ag on Co's site (6 S).", "The exchanged atoms' moments: Co +1.9 μB, against +0.0 on its own site. Each is counted in a sphere whose size follows the atom's shortest bond, so part of a change can come from that. It has a moment of 1.95 μB.", "A learned potential (PET-OMat) gave DFT its first guess, and found no other low minimum by pushing the atoms around this pair, leaving aside any in which it goes back."]}, "run_times": {"this_property": ["The learned potential PET-OMat, relaxations of a supercell with an antisite pair (56 atoms, 1 defect position): 28 s on 16 vCPUs (Intel Xeon).", "r²SCAN relaxation in a fixed cell, 3 runs (56 atoms, 3×3×3 k-mesh): from 30 s (5 steps) to 78 s (spin-polarised, 6 steps) on 16 vCPUs (AMD EPYC), summing to 2.4 min.", "r²SCAN single point, 2 runs (56 atoms, spin-polarised): 83 s (3×3×3 k-mesh) and 11 min (256 k-points) on 16 vCPUs (Intel Xeon).", "r²SCAN single point, 2 runs (14 atoms): 6 s (108 k-points) and 19 s (1,024 k-points) on 4 vCPUs (Intel Xeon).", "Together these used 4.2 vCPU-hours.", "Its runs, timed or not, include those on the perfect crystal."]}}